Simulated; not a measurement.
{"formula": "Sc2ZrPt3", "space_group": "Cmmm", "property": "Bader charges", "method": {"name": "r²SCAN, with Bader's analysis of the density", "program": "our DFT code", "known_error": "In our tests on over 100 crystals, our DFT code's and VASP's mean charges of an element differed by 0.01 e in the median, and by about 0.3 e at most, in perchlorates, where our DFT code's match a calculation with all the electrons."}, "notes": ["A Bader charge is not an oxidation state: in a salt it's usually smaller, and in an alloy it also counts how the atoms share the space.", "Our own script averages the atoms' charges, and gives any maximum of the density on a bond between two like atoms of a non-metal or metalloid to those atoms.", "Electrons between the atoms, as in an electride, count as an atom's unless the density has a maximum there.", "The values leave out spin–orbit coupling."], "values": {"mean_charges_e": {"Sc": 1.68, "Zr": 1.78, "Pt": -1.71}, "mean_basin_volumes_Å3": {"Sc": 10.2, "Zr": 12.9, "Pt": 25.1}}, "structure": {"cell": {"a": 4.693, "b": 14.122, "c": 3.276}, "sites": [["Sc", "4i", 0, 0.3312, 0], ["Zr", "2a", 0, 0, 0], ["Pt", "2c", 0.5, 0, 0.5], ["Pt", "4j", 0, 0.165, 0.5]], "relaxed_in": "r²SCAN", "starting_structure": "a calculated one from the Alexandria database"}, "ground_state": {"method": "r²SCAN", "program": "our DFT code", "energy_above_hull_meV_per_atom": 90, "magnetic_order": "none"}, "run_times": {"this_property": ["Our DFT code, r²SCAN single point with Bader charges (6 atoms, 864 k-points): 23 s on 4 vCPUs (AMD EPYC)."]}}